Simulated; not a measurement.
{"formula": "BaAsS2", "space_group": "C2", "property": "effective masses", "method": {"name": "r²SCAN+rVV10 without spin–orbit coupling or phonons, as the bare bands' conductivity masses, averaged over each edge's carriers at 300 K", "program": "The DFT code and BoltzTraP2 26.3.1", "known_error": "In our tests against HSE06 with spin–orbit coupling, r²SCAN's mean masses were 8% off for the electrons of 12 semiconductors and 13% off for the holes of nine, which were mostly too light."}, "notes": ["A carrier's mass is the harmonic mean over directions.", "The distance to the next band is the least at one k-point, among the states within 0.1 eV of the edge.", "Coordinates of k are in the reciprocal axes of the conventional cell.", "The remaining notes are on the crystal's structure and ground state.", "The gap in r²SCAN+rVV10 is typically 20 to 30% too narrow, by our tests."], "values": {"electron_mass_mₑ": 0.45, "electron_masses_by_direction_mₑ": {"at 2° from a": 0.31, "along b": 0.38, "at 2° from the normal to the ab plane": 1.3}, "electron_density_of_states_mass_mₑ": 0.81, "effective_density_of_conduction_states_at_300_K_per_cm3": 1.8e+19, "conduction_bottom_at": "zone-boundary point k = (0.5, 0.5, 0)", "distance_to_the_next_conduction_band_eV": 1.04, "hole_mass_mₑ": 1.1, "hole_masses_by_direction_mₑ": {"at 27° from [10−1]": 0.52, "at 11° from [101]": 2.1, "along b": 4.7}, "hole_density_of_states_mass_mₑ": 1.7, "effective_density_of_valence_states_at_300_K_per_cm3": 5.7e+19, "valence_top_at": "zone-boundary point k = (1, 0, −0.5)", "distance_to_the_next_valence_band_eV": 0.82}, "structure": {"cell": {"a": 11.984, "b": 6.264, "c": 5.898, "beta": 90.68}, "sites": [["Ba", "4c", 0.177, 0, 0.2455], ["As", "4c", 0.0108, 0.4825, 0.7082], ["S", "4c", 0.0785, 0.1538, 0.7483], ["S", "4c", 0.1772, 0.4954, 0.2496]], "relaxed_in": "r²SCAN+rVV10", "starting_structure": "a calculated one from the Alexandria database"}, "ground_state": {"method": "r²SCAN+rVV10", "program": "dft", "energy_above_hull_meV_per_atom": 70, "magnetic_order": "none"}, "notes_on_the_results": {"notes": ["The remaining notes are on the crystal's structure and ground state.", "Another structure of this formula, one from Alexandria in space group P2_1/c, lies 42 meV per atom below the crystal."]}, "run_times": {"this_property": ["r²SCAN+rVV10 single point with band energies, 5 runs (8 atoms, 48 k-points): from 8 s (bands at 78 k-points) to 17 s (bands at 261 k-points) on 16 vCPUs (AMD EPYC), summing to 69 s.", "r²SCAN+rVV10 single point with band energies (8 atoms, 48 k-points, bands at 20 k-points): 13 s on 4 vCPUs (AMD EPYC).", "BoltzTraP2, band interpolation and Boltzmann transport (8 atoms, 2 bands, 618 irreducible k-points): 38 s on 4 vCPUs (AMD EPYC).", "Together these used 22 vCPU-minutes."]}}